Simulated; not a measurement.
{"material": "Pm-3m ScRh₃(100) on I4/mmm HfH₂(101)", "family": "joints between two conductors", "design": {"substrate": "HfH2", "film": "ScRh3", "fit": 1}, "method": "One abrupt interface between two stoichiometric slabs in vacuum, at 0 K, with the film strained to the substrate. Indices are on the axes of each space group's standard setting. Each crystal was relaxed beforehand in r²SCAN+rVV10 in VASP. The learned potential PET-MAD ranked its faces and endings, and with D3 chose the arrangement, and but for magnetic metals and some other magnets set the film's thinning and inner displacements and each slab's far face, which DFT holds as they are. r²SCAN+rVV10 in our DFT code (PAW, 480 eV, dipole correction) relaxed up to 6 Å on each side of the interface, and the same atoms of each slab alone, for up to three pairs of endings. The values are those of the pair with the highest work of separation less the cost of its two cuts, which is the potential's less what the bare slabs gain in DFT.", "check_against_measurements": {"summary": "The works were compared with published values for 30 pairs. The 6 pairs of solid elements, whose values rest on estimated surface energies, were 0.27 J/m² off (root mean square), but the 24 of a metal on a carbide, nitride or boride, mostly measured as liquid drops and then raised by 28% (the median by which the solid metals' calculated surface energies exceed their liquids' measured surface tensions), were 1.3 J/m² too high on average, and their differences hardly beat predicting none (1.15 against 1.26 J/m²). The work functions of 41 faces, nearly all of elements, were 0.31 eV off, and 0.11 eV too low on average. Works between other compounds, and the distance, are unchecked. About a fifth of the library was added after this comparison: most of its magnets, ordered alloys and semimetals, every crystal of over 24 atoms, and those with Pr, Nd or a noble gas.", "properties": {"work of separation": {"bar": "missed, with an error in a change of 1.18 J/m², against a bar of 0.45 and 1.44 for predicting no change", "least_change_taken_as_resolved": "1.45 J/m²"}, "contact potential": {"bar": "missed, with an error in a change of 0.41 eV, against a bar of 0.30 and 0.82 for predicting no change", "least_change_taken_as_resolved": "0.45 eV"}}}, "warnings": ["Nothing tests how far the two crystals would react in time, or whether this interface could be grown. Other faces, endings or oxygen contents can give very different values."], "substrate": {"formula": "HfH2", "space_group": "I4/mmm", "lattice_lengths_A": [3.45, 3.45, 4.309], "face": "(101)", "cells_in_the_ending": 1, "outer_planes_before_relaxing": "H, Hf at 0.7 Å, H at 1.3 Å, H at 2.7 Å", "on_the_relaxed_bare_face": "each element's outermost atom lies at a depth of 0.0 Å for H and 0.9 Å for Hf", "bare_work_function_eV": 3.8}, "film": {"formula": "ScRh3", "space_group": "Pm-3m", "lattice_lengths_A": [3.891, 3.891, 3.891], "face": "(100)", "cells_in_the_ending": 1, "outer_planes_before_relaxing": "Rh₂, ScRh at 1.9 Å", "on_the_relaxed_bare_face": "each element's outermost atom lies at a depth of 0.0 Å for Rh and 1.8 Å for Sc", "note": "The lattice lengths are the unstrained crystal's, and the bare levels the strained film's.", "bare_work_function_eV": 4.93}, "fit": "3 cells of ScRh₃(100) on 5 of HfH₂(101), with [011] along [10-1], in 47.6 Å² and 96 atoms; the film is strained by +4.5% and +0.3% in the plane and −2.7% along its normal", "values": {"work_of_separation_J_per_m2": 4.34, "shortest_distance_across_A": 1.78, "contact_potential_eV": 1.13}, "standard_errors": {}, "definitions": {"work_of_separation_J_per_m2": "The energy to part the interface into two relaxed slabs, with the film still strained.", "shortest_distance_across_A": "The shortest distance between an atom of the substrate and one of the film.", "contact_potential_eV": "The film's work function less the substrate's, on the bare faces that join."}, "search": ["the learned potential PET-MAD, with D3's dispersion, relaxed 32 placings of 2 pairs of endings, and has a work of separation of 4.40 J/m² for this one", "HfH₂ ends, before relaxing and in one cell of its face, in H, Hf at 0.7 Å, H at 1.3 Å, H at 2.7 Å", "ScRh₃ ends, before relaxing and in one cell of its face, in Rh₂, ScRh at 1.9 Å"], "other_endings": ["in the same DFT with ScRh₃ ending in ScRh, Rh₂ at 1.9 Å, which ranks 0.95 J/m² behind: contact potential +0.62 eV and work of separation 3.39 J/m², with a bare work function of 4.42 eV for ScRh₃ and Rh–H nearest across (its joined cell's furthest atom, of H, moved 0.43 Å)"], "bonding": "shortest distance across 1.78 Å (Rh–H, the film's atom first); contacts within 1.17 times their covalent radii and 0.7 Å of both atoms' shortest: Rh–H 12.6 per nm² at 1.78–1.96 Å, Rh–Hf 2.1 per nm² at 2.61 Å", "structure": {"cell_A": [[-4.681, 2.926, 0.0], [-6.912, -5.851, 0.0], [0.0, 0.0, 34.56]], "symbols": "H Hf H H Hf H H Hf H H Hf H H Hf H H Hf H H Hf H H Hf H H Hf H H Hf H H Hf H H Hf H H Hf H H Hf H H Hf H H Hf H H Hf H H Hf H H Hf H H Hf H Sc Rh Rh Rh Sc Rh Rh Rh Sc Rh Rh Rh Sc Rh Rh Rh Sc Rh Rh Rh Sc Rh Rh Rh Sc Rh Rh Rh Sc Rh Rh Rh Sc Rh Rh Rh", "substrate_atoms": 60, "positions_from_the_learned_potential_A": [[-7.35, -1.51, 6.98], [-4.27, -3.44, 7.79], [-5.91, -2.41, 8.47], [-4.5, -3.3, 9.8], [-6.13, -2.28, 10.54], [-7.75, -1.26, 11.21], [-6.28, -2.18, 12.56], [-7.9, -1.15, 13.22], [-4.82, -3.08, 13.93], [-7.94, -1.09, 15.23], [-8.07, -3.05, 15.94], [-6.45, -2.01, 16.57], [-4.09, -1.51, 6.98], [-5.69, -0.52, 7.79], [-7.34, 0.51, 8.47], [-5.92, -0.37, 9.8], [-2.87, -2.28, 10.54], [-4.5, -1.26, 11.21], [-3.02, -2.17, 12.56], [-4.65, -1.17, 13.23], [-6.25, -0.16, 13.9], [-4.69, -1.14, 15.23], [-4.89, -3.06, 16.05], [-3.21, -2.08, 16.54], [-5.52, 1.42, 6.98], [-2.44, -0.52, 7.79], [-4.08, 0.51, 8.47], [-2.67, -0.37, 9.8], [-4.3, 0.65, 10.54], [-5.92, 1.66, 11.21], [-4.45, 0.75, 12.57], [-1.38, -1.15, 13.24], [-2.99, -0.15, 13.91], [-1.4, -1.11, 15.24], [-6.27, -0.1, 15.98], [-4.62, 0.85, 16.51], [-9.18, -4.44, 6.98], [-3.87, 2.41, 7.79], [-0.83, 0.51, 8.47], [-4.1, 2.56, 9.8], [-1.04, 0.65, 10.54], [-2.67, 1.66, 11.21], [-8.11, -5.1, 12.57], [-2.83, 1.77, 13.24], [-11.33, -3.08, 13.98], [-9.79, -4.04, 15.26], [-3.02, -0.16, 15.99], [-8.34, -4.94, 16.54], [-5.92, -4.44, 6.98], [-7.52, -3.44, 7.79], [-9.17, -2.41, 8.47], [-7.75, -3.3, 9.8], [-9.38, -2.28, 10.54], [-6.32, -4.19, 11.21], [-9.53, -2.18, 12.57], [-6.47, -4.1, 13.24], [-8.07, -3.09, 13.88], [-6.5, -4.08, 15.23], [-11.38, -3.02, 16.22], [-9.66, -2.04, 16.48], [-11.33, -2.92, 27.58], [-8.99, -4.39, 27.54], [-7.06, -3.9, 25.74], [-1.67, -0.49, 25.74], [-11.34, -2.92, 23.84], [-8.99, -4.39, 23.86], [-7.06, -3.89, 21.96], [-1.68, -0.48, 21.97], [-11.34, -2.91, 20.15], [-9.02, -4.37, 20.05], [-7.04, -3.97, 18.18], [-1.63, -0.49, 18.21], [-3.6, -0.97, 27.58], [-5.94, 0.49, 27.54], [-4.01, 0.98, 25.74], [-5.54, -1.46, 25.74], [-3.61, -0.97, 23.84], [-5.95, 0.49, 23.86], [-4.01, 0.98, 21.97], [-5.54, -1.47, 21.95], [-3.62, -0.99, 20.11], [-5.93, 0.51, 20.07], [-3.97, 1.0, 18.2], [-5.54, -1.43, 18.18], [-7.47, -1.95, 27.58], [-5.13, -3.41, 27.54], [-7.88, 0.0, 25.74], [-9.4, -2.44, 25.74], [-7.47, -1.95, 23.84], [-5.13, -3.41, 23.86], [-7.88, -0.0, 21.95], [-9.39, -2.43, 21.96], [-7.46, -1.94, 20.08], [-5.13, -3.44, 20.04], [-7.9, 0.03, 18.18], [-9.42, -2.51, 18.17]], "relaxed_positions_A": [[-7.35, -1.51, 6.98], [-4.27, -3.44, 7.79], [-5.91, -2.41, 8.47], [-4.5, -3.3, 9.8], [-6.13, -2.28, 10.54], [-7.75, -1.26, 11.21], [-6.31, -2.16, 12.56], [-7.95, -1.12, 13.23], [-4.86, -3.06, 13.96], [-7.99, -1.07, 15.24], [-8.11, -2.98, 15.99], [-6.49, -1.97, 16.64], [-4.09, -1.51, 6.98], [-5.69, -0.52, 7.79], [-7.34, 0.51, 8.47], [-5.92, -0.37, 9.8], [-2.87, -2.28, 10.54], [-4.5, -1.26, 11.21], [-3.04, -2.15, 12.56], [-4.69, -1.13, 13.25], [-6.29, -0.14, 13.93], [-4.73, -1.12, 15.24], [-4.96, -3.03, 16.05], [-3.27, -2.07, 16.58], [-5.52, 1.42, 6.98], [-2.44, -0.52, 7.79], [-4.08, 0.51, 8.47], [-2.67, -0.37, 9.8], [-4.3, 0.65, 10.54], [-5.92, 1.66, 11.21], [-4.47, 0.77, 12.57], [-1.42, -1.13, 13.26], [-3.03, -0.13, 13.95], [-1.46, -1.08, 15.25], [-6.32, -0.06, 16.0], [-4.68, 0.9, 16.56], [-9.18, -4.44, 6.98], [-3.87, 2.41, 7.79], [-0.83, 0.51, 8.47], [-4.1, 2.56, 9.8], [-1.04, 0.65, 10.54], [-2.67, 1.66, 11.21], [-8.13, -5.08, 12.57], [-2.86, 1.79, 13.27], [-11.37, -3.06, 14.0], [-9.81, -4.03, 15.29], [-3.1, -0.15, 16.05], [-8.32, -4.9, 17.0], [-5.92, -4.44, 6.98], [-7.52, -3.44, 7.79], [-9.17, -2.41, 8.47], [-7.75, -3.3, 9.8], [-9.38, -2.28, 10.54], [-6.32, -4.19, 11.21], [-9.56, -2.17, 12.56], [-6.51, -4.06, 13.25], [-8.11, -3.06, 13.92], [-6.55, -4.04, 15.24], [-11.44, -2.99, 16.15], [-9.73, -2.01, 16.5], [-11.34, -2.91, 27.6], [-9.0, -4.38, 27.56], [-7.07, -3.89, 25.76], [-1.68, -0.48, 25.76], [-11.34, -2.91, 23.86], [-9.0, -4.38, 23.88], [-7.07, -3.87, 21.98], [-1.69, -0.47, 21.99], [-11.35, -2.89, 20.19], [-9.03, -4.36, 20.09], [-7.06, -3.95, 18.17], [-1.64, -0.47, 18.21], [-3.61, -0.96, 27.6], [-5.95, 0.5, 27.56], [-4.02, 0.99, 25.76], [-5.54, -1.45, 25.76], [-3.61, -0.96, 23.86], [-5.95, 0.5, 23.88], [-4.02, 0.99, 22.0], [-5.55, -1.46, 21.98], [-3.63, -0.97, 20.14], [-5.95, 0.52, 20.1], [-3.99, 1.03, 18.22], [-5.51, -1.4, 18.19], [-7.47, -1.94, 27.6], [-5.13, -3.4, 27.56], [-7.88, 0.01, 25.76], [-9.41, -2.43, 25.76], [-7.48, -1.94, 23.86], [-5.13, -3.4, 23.88], [-7.89, 0.01, 21.98], [-9.4, -2.41, 21.98], [-7.48, -1.93, 20.11], [-5.15, -3.42, 20.07], [-7.87, 0.02, 18.19], [-9.44, -2.5, 18.18]], "largest_force_eV_per_A": 0.016}, "run_times": ["structure search with the learned potential PET-MAD and D3 (96 atoms): 183 s on 16 vCPUs (AMD EPYC).", "r²SCAN+rVV10 relaxation of a slab in our DFT code, 5 runs (36 to 96 atoms): 37 to 182 s each on 16 vCPUs (AMD EPYC).", "r²SCAN+rVV10 single point of a slab in our DFT code, 5 runs (36 to 96 atoms): 31 to 199 s each on 16 vCPUs (AMD EPYC, Intel Xeon)."]}